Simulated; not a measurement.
{"formula": "Sr6Mg7H26", "space_group": "C2/m", "property": "spin–orbit splittings at the band edges", "method": {"name": "r²SCAN with spin–orbit coupling", "program": "dft", "known_error": "In our tests on 11 semiconductors with no atom heavier than tellurium, r²SCAN's split-off energies were typically 5% under the measured ones (in Carrier and Wei, arXiv:cond-mat/0403409), while its gaps are usually too narrow, and its spin splittings have had only one test against measurement (Sakano et al., arXiv:1205.3005)."}, "notes": ["The bands, and so the gap, were made self-consistent with spin–orbit coupling, with no atom moved.", "The crystal has an inversion, which with time reversal keeps every level twofold, so no band's spins are split.", "Coordinates of k are in the reciprocal axes of the conventional cell.", "The remaining notes are on the crystal's structure and ground state.", "The measured crystal that matches it was made under high pressure, and may be only metastable at normal pressure.", "The gap in r²SCAN is typically 20 to 30% too narrow, by our tests."], "structure": {"cell": {"a": 18.14, "b": 5.618, "c": 11.55, "beta": 128.45}, "sites": [["Sr", "4i", 0.1443, 0, 0.4064], ["Sr", "4i", 0.1598, 0, 0.9018], ["Sr", "4i", 0.3512, 0, 0.8455], ["Mg", "2a", 0, 0, 0], ["Mg", "4h", 0, 0.2441, 0.5], ["Mg", "4i", 0.2783, 0, 0.2901], ["Mg", "4i", 0.4844, 0, 0.2207], ["H", "4i", 0.0931, 0, 0.5771], ["H", "4i", 0.1291, 0, 0.1684], ["H", "4i", 0.3503, 0, 0.0764], ["H", "4i", 0.3849, 0, 0.6708], ["H", "4i", 0.4122, 0, 0.4231], ["H", "8j", 0.0124, 0.2264, 0.6789], ["H", "8j", 0.0263, 0.2535, 0.9162], ["H", "8j", 0.2452, 0.2588, 0.6193], ["H", "8j", 0.2483, 0.2662, 0.8537]], "relaxed_in": "r²SCAN", "starting_structure": "a measured one, of the deuterated compound, from the Crystallography Open Database"}, "values": {"r²SCAN_gap_without_the_coupling_eV": 3.49, "r²SCAN_gap_with_the_coupling_eV": 3.49, "valence_top_at": "near k = (0.83, 0.42, −0.75)", "conduction_bottom_at": "near k = (0.62, 0, −0.5)", "valence_spin_splitting_meV": 0, "valence_spin_splitting_coefficient_α_eV_Å": 0, "conduction_spin_splitting_meV": 0, "conduction_spin_splitting_coefficient_α_eV_Å": 0}, "ground_state": {"method": "r²SCAN", "program": "dft", "energy_above_hull_meV_per_atom": 3, "magnetic_order": "none"}, "notes_on_the_results": {"notes": ["Without the coupling, neither edge is a threefold level that lies clear of the other bands, so no split-off energy is given."]}, "run_times": {"this_property": ["r²SCAN+SOC single point with band energies (39 atoms, 24 k-points, with a search for the band edges over many further k-points): 27 s on 16 vCPUs (AMD EPYC)."]}}